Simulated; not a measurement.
{"series": "Al0.67Sc0.33N with n Ga on cation sites, in a cell of 48 formula units, as a film at +2% strain", "what_changes": "the number n", "about": "These values are gathered from the members' own records, and the series may have further members that aren't given here. A pair of members is compared in the methods that have both. The methods disagree on it if two put it in opposite orders, each by more than any stated margin, and it's otherwise too close to tell if one is within that margin. Signs are counted likewise. A percentage is null where the mean size is within the margin. Agreement between methods doesn't show that they're right.", "quantities": [{"quantity": "the wurtzite phase's gap, in eV", "methods_and_checks": ["DFT, from structures that the learned potential PET-MAD proposed. Each semilocal functional has its own relaxations, and any other method is a single point on those of r²SCAN+rVV10. A film is a bulk cell, strained from its own composition's stress-free wurtzite phase. The gap counts a defect's level. The nearest checks against measurements follow. The HSE06 gap, against AlScN, AlBN, AlYN and ZnMgO films: 12% off on 13 values (mark 10%); the changes are 39% off; 7 of 8 go the right way. This missed our marks."], "members": [{"member": "n = 0 (Al32Sc16N48)", "r²SCAN+rVV10": 3.17, "r²SCAN": 3.24, "PBEsol": 2.63, "LDA": 2.52, "HSE06": 4.03}, {"member": "n = 4 (Al28Sc16Ga4N48)", "r²SCAN+rVV10": 3.19, "r²SCAN": 3.26, "PBEsol": 2.67, "LDA": 2.57, "HSE06": 4.05}, {"member": "n = 8 (Al24Sc16Ga8N48)", "r²SCAN+rVV10": 3.22, "r²SCAN": 3.28, "PBEsol": 2.73, "LDA": 2.65, "HSE06": 4.08}], "agreement": {"margin": 0.03, "all methods": {"on_each_member's_sign": {"agree": 3, "disagree": 0}, "on_each_pair's_order": {"agree": 1, "disagree": 0, "too_close_to_tell": 2}}, "r²SCAN against r²SCAN+rVV10": {"on_each_member's_sign": {"agree": 3, "disagree": 0}, "on_each_pair's_order": {"agree": 1, "disagree": 0, "too_close_to_tell": 2}, "mean_difference": 0.0667, "mean_absolute_difference_as_percent_of_the_mean_size": 2.1, "mean_absolute_difference_in_changes_between_members_as_percent_of_their_mean_size": 20.0}, "PBEsol against r²SCAN+rVV10": {"on_each_member's_sign": {"agree": 3, "disagree": 0}, "on_each_pair's_order": {"agree": 1, "disagree": 0, "too_close_to_tell": 2}, "mean_difference": -0.517, "mean_absolute_difference_as_percent_of_the_mean_size": 16.2, "mean_absolute_difference_in_changes_between_members_as_percent_of_their_mean_size": 100.0}, "LDA against r²SCAN+rVV10": {"on_each_member's_sign": {"agree": 3, "disagree": 0}, "on_each_pair's_order": {"agree": 1, "disagree": 0, "too_close_to_tell": 2}, "mean_difference": -0.613, "mean_absolute_difference_as_percent_of_the_mean_size": 19.2, "mean_absolute_difference_in_changes_between_members_as_percent_of_their_mean_size": 160.0}, "HSE06 against r²SCAN+rVV10": {"on_each_member's_sign": {"agree": 3, "disagree": 0}, "on_each_pair's_order": {"agree": 1, "disagree": 0, "too_close_to_tell": 2}, "mean_difference": 0.86, "mean_absolute_difference_as_percent_of_the_mean_size": 26.9, "mean_absolute_difference_in_changes_between_members_as_percent_of_their_mean_size": 0.0}}}, {"quantity": "the barrier to uniform reversal by the layered hexagonal structure, in meV per formula unit", "methods_and_checks": ["DFT, from structures that the learned potential PET-MAD proposed. Each semilocal functional has its own relaxations, and any other method is a single point on those of r²SCAN+rVV10. A film is a bulk cell, strained from its own composition's stress-free wurtzite phase. A barrier is its top over the starting state, so it leaves out the larger climb from any lower structure on the way. Barriers have no measured values. The nearest checks against measurements follow, for r²SCAN+rVV10. The steepest slope of a uniform reversal's energy against its polarisation, in stress-free cells, against alloy films' coercive fields: 4.0 times as large on 9 values (mark 50%). This missed our marks. In clamped AlScN it's 6 times. Films switch by nuclei and moving walls. That slope's relative changes, against those of coercive fields: the changes are 39% off; 12 of 14 go the right way. This met our marks."], "members": [{"member": "n = 0 (Al32Sc16N48)", "r²SCAN+rVV10": 112.3, "r²SCAN": 124.1, "PBEsol": 76.2, "LDA": 66.2, "HSE06": 112.1}, {"member": "n = 4 (Al28Sc16Ga4N48)", "r²SCAN+rVV10": 129.5, "r²SCAN": 141.0, "PBEsol": 96.3, "LDA": 87.7, "HSE06": 130.9}, {"member": "n = 8 (Al24Sc16Ga8N48)", "r²SCAN+rVV10": 152.8, "r²SCAN": 163.9, "PBEsol": 121.4, "LDA": 114.8, "HSE06": 155.4}], "agreement": {"margin": 2.0, "all methods": {"on_each_member's_sign": {"agree": 3, "disagree": 0}, "on_each_pair's_order": {"agree": 3, "disagree": 0}}, "r²SCAN against r²SCAN+rVV10": {"on_each_member's_sign": {"agree": 3, "disagree": 0}, "on_each_pair's_order": {"agree": 3, "disagree": 0}, "mean_difference": 11.5, "mean_absolute_difference_as_percent_of_the_mean_size": 8.7, "mean_absolute_difference_in_changes_between_members_as_percent_of_their_mean_size": 1.7}, "PBEsol against r²SCAN+rVV10": {"on_each_member's_sign": {"agree": 3, "disagree": 0}, "on_each_pair's_order": {"agree": 3, "disagree": 0}, "mean_difference": -33.6, "mean_absolute_difference_as_percent_of_the_mean_size": 25.5, "mean_absolute_difference_in_changes_between_members_as_percent_of_their_mean_size": 11.6}, "LDA against r²SCAN+rVV10": {"on_each_member's_sign": {"agree": 3, "disagree": 0}, "on_each_pair's_order": {"agree": 3, "disagree": 0}, "mean_difference": -42.0, "mean_absolute_difference_as_percent_of_the_mean_size": 31.9, "mean_absolute_difference_in_changes_between_members_as_percent_of_their_mean_size": 20.0}, "HSE06 against r²SCAN+rVV10": {"on_each_member's_sign": {"agree": 3, "disagree": 0}, "on_each_pair's_order": {"agree": 3, "disagree": 0}, "mean_difference": 1.27, "mean_absolute_difference_as_percent_of_the_mean_size": 1.1, "mean_absolute_difference_in_changes_between_members_as_percent_of_their_mean_size": 6.9}}}, {"quantity": "the barrier on the lowest free path found, in meV per formula unit", "methods_and_checks": ["DFT, from structures that the learned potential PET-MAD proposed. Each semilocal functional has its own relaxations, and any other method is a single point on those of r²SCAN+rVV10. A film is a bulk cell, strained from its own composition's stress-free wurtzite phase. A barrier is its top over the starting state, so it leaves out the larger climb from any lower structure on the way. On a free path the rows of atoms needn't reverse in step, so its barrier depends on the cell's size. The main method is r²SCAN+rVV10. The other methods have only the saddle that is highest in the main one. Barriers have no measured values. The nearest checks against measurements follow, for r²SCAN+rVV10. The steepest slope of a uniform reversal's energy against its polarisation, in stress-free cells, against alloy films' coercive fields: 4.0 times as large on 9 values (mark 50%). This missed our marks. In clamped AlScN it's 6 times. Films switch by nuclei and moving walls. That slope's relative changes, against those of coercive fields: the changes are 39% off; 12 of 14 go the right way. This met our marks."], "members": [{"member": "n = 0 (Al32Sc16N48)", "r²SCAN+rVV10": 53.6, "r²SCAN": 52.6, "PBEsol": 48.8, "LDA": 48.2, "HSE06": 50.8}, {"member": "n = 4 (Al28Sc16Ga4N48)", "r²SCAN+rVV10": 58.3, "r²SCAN": 57.7, "PBEsol": 53.5, "LDA": 53.0, "HSE06": 56.4}, {"member": "n = 8 (Al24Sc16Ga8N48)", "r²SCAN+rVV10": 62.4, "r²SCAN": 61.3, "PBEsol": 57.8, "LDA": 58.5, "HSE06": 59.9}], "agreement": {"margin": 2.0, "all methods": {"on_each_member's_sign": {"agree": 3, "disagree": 0}, "on_each_pair's_order": {"agree": 3, "disagree": 0}}, "r²SCAN against r²SCAN+rVV10": {"on_each_member's_sign": {"agree": 3, "disagree": 0}, "on_each_pair's_order": {"agree": 3, "disagree": 0}, "mean_difference": -0.9, "mean_absolute_difference_as_percent_of_the_mean_size": 1.5, "mean_absolute_difference_in_changes_between_members_as_percent_of_their_mean_size": 5.7}, "PBEsol against r²SCAN+rVV10": {"on_each_member's_sign": {"agree": 3, "disagree": 0}, "on_each_pair's_order": {"agree": 3, "disagree": 0}, "mean_difference": -4.73, "mean_absolute_difference_as_percent_of_the_mean_size": 8.1, "mean_absolute_difference_in_changes_between_members_as_percent_of_their_mean_size": 2.3}, "LDA against r²SCAN+rVV10": {"on_each_member's_sign": {"agree": 3, "disagree": 0}, "on_each_pair's_order": {"agree": 3, "disagree": 0}, "mean_difference": -4.87, "mean_absolute_difference_as_percent_of_the_mean_size": 8.4, "mean_absolute_difference_in_changes_between_members_as_percent_of_their_mean_size": 17.0}, "HSE06 against r²SCAN+rVV10": {"on_each_member's_sign": {"agree": 3, "disagree": 0}, "on_each_pair's_order": {"agree": 3, "disagree": 0}, "mean_difference": -2.4, "mean_absolute_difference_as_percent_of_the_mean_size": 4.1, "mean_absolute_difference_in_changes_between_members_as_percent_of_their_mean_size": 10.2}}}, {"quantity": "the polarisation that reverses by the layered hexagonal structure, in μC/cm²", "methods_and_checks": ["DFT, from structures that the learned potential PET-MAD proposed. Each semilocal functional has its own relaxations, and any other method is a single point on those of r²SCAN+rVV10. A film is a bulk cell, strained from its own composition's stress-free wurtzite phase. The nearest checks against measurements follow, for r²SCAN+rVV10. The polarisation, against the remanent one of AlScN, AlBN, AlYN, AlGdN, GaScN and ZnMgO films: 7% off on 15 values (mark 10%); the changes are 37% off; 6 of 6 go the right way. This met our marks."], "members": [{"member": "n = 0 (Al32Sc16N48)", "r²SCAN+rVV10": 95.1, "r²SCAN": 96.8, "PBEsol": 91.0, "LDA": 89.6}, {"member": "n = 4 (Al28Sc16Ga4N48)", "r²SCAN+rVV10": 96.7, "r²SCAN": 98.3, "PBEsol": 93.7, "LDA": 92.7}, {"member": "n = 8 (Al24Sc16Ga8N48)", "r²SCAN+rVV10": 98.8, "r²SCAN": 100.1, "PBEsol": 96.7, "LDA": 96.2}], "agreement": {"margin": 0.3, "all methods": {"on_each_member's_sign": {"agree": 3, "disagree": 0}, "on_each_pair's_order": {"agree": 3, "disagree": 0}}, "r²SCAN against r²SCAN+rVV10": {"on_each_member's_sign": {"agree": 3, "disagree": 0}, "on_each_pair's_order": {"agree": 3, "disagree": 0}, "mean_difference": 1.53, "mean_absolute_difference_as_percent_of_the_mean_size": 1.6, "mean_absolute_difference_in_changes_between_members_as_percent_of_their_mean_size": 10.8}, "PBEsol against r²SCAN+rVV10": {"on_each_member's_sign": {"agree": 3, "disagree": 0}, "on_each_pair's_order": {"agree": 3, "disagree": 0}, "mean_difference": -3.07, "mean_absolute_difference_as_percent_of_the_mean_size": 3.2, "mean_absolute_difference_in_changes_between_members_as_percent_of_their_mean_size": 54.1}, "LDA against r²SCAN+rVV10": {"on_each_member's_sign": {"agree": 3, "disagree": 0}, "on_each_pair's_order": {"agree": 3, "disagree": 0}, "mean_difference": -4.03, "mean_absolute_difference_as_percent_of_the_mean_size": 4.2, "mean_absolute_difference_in_changes_between_members_as_percent_of_their_mean_size": 78.4}}}]}